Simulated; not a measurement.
{"formula": "Tl3Cd2MnCl9", "space_group": "P-3m1", "property": "relaxed structure and formation energy", "method": {"name": "r²SCAN+U+rVV10 (U = 1.7 eV on Mn)", "program": "our DFT code", "known_error": "On oxides and halides with a U in our tests, it missed measured formation enthalpies by 0.03 eV per atom and volumes by 2% on average. Its competing phases and elements may have used any of our builds. Put on one zero, their energies agreed within 0.13 meV per atom in nine of ten, but about one magnetic run in fifty ended in another state."}, "notes": ["A learned potential took the relaxation's first steps, and DFT finished it. No distortion of lower symmetry was looked for, except any that an order of spins or orbitals brings, so the crystal may be unstable against one.", "The values with spin–orbit coupling rest on a further run, with no atom moved and the spins started along c. All the others leave it out. In our tests on six compounds, our DFT code and VASP differed by 0.01 eV per atom on average in the coupling's effect on the formation energy.", "The hull is built from a list of measured and predicted phases of these elements, in the same method. Most of those were relaxed by a learned potential and then loosely by DFT, which in a few left the potential's cell as it was.", "The energies of the metals with a U, and of O₂, F₂ and Cl₂, each have a shift that is fitted to measured formation enthalpies.", "A label such as Tl1 counts that element's sites, in the structure's order.", "The formation energy is relative to hcp Tl, hcp Cd, Mn's fitted energy and Cl₂'s fitted energy.", "Our list of phases has no other structure of this formula, so none was compared.", "Its gap is called direct or indirect in the zone of the magnetic cell, which is twice as large as the crystal's primitive cell and folds its bands.", "In our tests on five chlorides and bromides, the gap in r²SCAN with a U was up to 1.5 eV too narrow.", "r²SCAN+U+rVV10 can choose the wrong magnetic order, or give one to a crystal that really has none."], "values": {"formation_energy_eV_per_atom": -1.326, "energy_above_hull_meV_per_atom": 43, "band_gap_eV": 2.48, "gap_is_direct": false, "least_direct_gap_eV": 2.77, "density_g_per_cm3": 5.08, "volume_Å3_per_atom": 26.43, "magnetic_order": "antiferromagnetic", "kind_of_order_is_decided_in_this_method": true, "net_moment_μB_per_formula_unit": 0.0, "formation_energy_with_spin_orbit_eV_per_atom": -1.285, "band_gap_with_spin_orbit_eV": 2.48, "dimensions_of_bonding": 3, "is_polar": false, "nearest_neighbours_Å": {"Mn–Cl": 2.49, "Cd–Cl": 2.57, "Tl–Cl": 3.57}, "neighbours": {"Tl1": "12 Cl (6 at 3.60 and 6 at 3.61 Å) [TlCl₁₂ cuboctahedron]", "Tl2": "12 Cl (3 at 3.57, 6 at 3.60 and 3 at 3.62 Å) [TlCl₁₂ cuboctahedron]", "Cd": "6 Cl (3 at 2.57 and 3 at 2.58 Å) [CdCl₆ octahedron]", "Mn": "6 Cl at 2.49 Å [MnCl₆ octahedron]", "Cl1": "2 Cd at 2.58 Å (180° apart) and 4 Tl (2 at 3.57 and 2 at 3.60 Å)", "Cl2": "1 Mn at 2.49 Å, 1 Cd at 2.57 Å (Mn–Cl–Cd 179°) and 4 Tl (2 at 3.60, 1 at 3.61 and 1 at 3.62 Å)"}, "lowest_mixture_of_other_formulas": [{"formula": "TlCdCl3", "space_group": "Pnma", "share_of_atoms": 0.667, "formation_energy_eV_per_atom": -1.313, "structure_is_from": "the Materials Project"}, {"formula": "TlMnCl3", "space_group": "Pnma", "share_of_atoms": 0.333, "formation_energy_eV_per_atom": -1.48, "structure_is_from": "the Materials Project"}], "energy_above_that_mixture_meV_per_atom": 43}, "structure": {"cell": {"a": 7.204, "c": 8.822}, "sites": [["Tl", "1a", 0, 0, 0], ["Tl", "2d", "1/3", "2/3", 0.3296], ["Cd", "2d", "1/3", "2/3", 0.8276], ["Mn", "1b", 0, 0, 0.5], ["Cl", "3e", 0.5, 0, 0], ["Cl", "6i", 0.1633, 0.8367, 0.6628]], "relaxed_in": "r²SCAN+U+rVV10 (U = 1.7 eV on Mn)", "before_relaxation": {"source": "a calculated one from the Alexandria database", "space_group": "P-3m1", "cell": {"a": 7.327, "c": 8.962}, "sites": [["Tl", "1a", 0, 0, 0], ["Tl", "2d", "1/3", "2/3", 0.3225], ["Cd", "2d", "1/3", "2/3", 0.8245], ["Mn", "1b", 0, 0, 0.5], ["Cl", "3e", 0.5, 0, 0], ["Cl", "6i", 0.1615, 0.8385, 0.6618]]}}, "notes_on_the_results": {"notes": ["Through its 12 Cl, Tl1 shares faces with 6 Tl, 6 Cd and 2 Mn, and corners with 12 Tl. Through its 12 Cl, Tl2 shares faces with 6 Tl, 5 Cd and 3 Mn, and corners with 12 Tl. Through its 6 Cl, Cd shares faces with 8 Tl, and corners with 3 Cd (Cd–Cl–Cd 180°) and 3 Mn. Through its 6 Cl, Mn shares faces with 8 Tl, and corners with 6 Cd.", "Occupations of the d shells' natural orbitals, out of 1 for each spin, with U = 1.7 eV on Mn: Mn, majority 1.00 × 3, 0.99 × 2 and minority 0.10 × 2, 0.03 × 3."]}, "run_times": {"relaxation_and_ground_state": ["The learned potential PET-OMat, first guess at the structure, which DFT may not use (15 atoms): 8 s on 4 vCPUs (Intel Xeon).", "Our DFT code, r²SCAN+U+rVV10 single point, 3 runs (15 atoms, spin-polarised): from 18 s (36 k-points, light settings) to 26 s (48 k-points, light settings) on 4 vCPUs (Intel Xeon), summing to 64 s.", "Our DFT code, r²SCAN+U+rVV10 single point, 3 runs (30 atoms, spin-polarised, light settings): from 11 s (18 k-points) to 29 s (24 k-points) on 16 vCPUs (Intel Xeon), summing to 57 s.", "Our DFT code, r²SCAN+U+rVV10 relaxation, 4 runs (spin-polarised): from 17 s (15 atoms, 144 k-points, 2 steps) to 52 s (30 atoms, 72 k-points, 2 steps) on 16 vCPUs (Intel Xeon), summing to 1.9 min.", "Our DFT code, r²SCAN+U+rVV10 single point with band energies, 3 runs (30 atoms, spin-polarised): from 60 s (12 k-points, bands at 11 k-points) to 1.8 min (72 k-points, bands at 51 k-points) on 16 vCPUs (Intel Xeon), summing to 4.2 min.", "Our DFT code, r²SCAN+U+rVV10+SOC single point with band energies (30 atoms, 12 k-points, bands at 11 k-points): 95 s on 16 vCPUs (Intel Xeon).", "Together these used 2.4 vCPU-hours."]}}